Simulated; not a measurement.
{"formula": "WTe2", "space_group": "P6_3/mmc", "property": "point defect", "of": {"defect": "Ta on W's site"}, "method": {"name": "r²SCAN+rVV10 supercell at one k-point, searched from several starting structures in PBEsol, corrected for its size, and set against HSE06's band edges", "program": "VASP 6.6.1, with our DFT code for the band edges and the permittivity, and pydefect 0.10.1 for the correction", "known_error": "Twenty-four acceptors' levels were 0.26 eV from measured ones on average, and mostly too deep; formation energies were 0.5 eV off for Schottky and Frenkel pairs, nearly all in halides, and a like calculation of neutral oxygen vacancies was 0.8 eV off."}, "notes": ["Charges from +1 to −1 were calculated, in a supercell of 54 atoms whose images lie 10.6 Å apart. There, at one mean-value k-point, away from Γ, VASP relaxed eleven defect structures with PBEsol, and then, with r²SCAN+rVV10, the best at each charge that the defect held. A relaxation stops, often at its first step in the second functional, once it is predicted to gain under 4 meV more in the first or 8 meV in the second, and that gain is counted. One that runs out of steps may have up to 50 meV left. The size correction (after Kumagai and Oba) uses a static permittivity of 8.3 to 18.5 by axis.", "Where Ta has a partly filled d or f shell, its levels are less sure, since r²SCAN misplaces such a shell.", "Spin–orbit coupling is left out, though it is strong in the 5d shell of Ta, so any level or spin that involves that shell is less sure.", "The remaining notes are on the crystal's structure and ground state.", "A real form can lie above another if it is made at high pressure or temperature. DFT can also misrank two forms, as r²SCAN puts rutile above anatase, and hcp Co above bcc.", "Without spin–orbit coupling, a narrow gap in r²SCAN+rVV10 of a compound of Sb, Te, Hg or Tl can be too wide as well as too narrow.", "With spin–orbit coupling a gap in r²SCAN+rVV10 is usually too narrow, so it needn't be nearer the real one than the gap without."], "caution": "Some of these results are doubtful; see the notes after them.", "values": {"host_band_gap_eV": 1.24, "stable_charges": [0, -1], "transition_levels": [{"charges": "0/-1", "above_valence_band_eV": 0.08, "below_conduction_band_eV": 1.16, "kind": "probably a shallow acceptor"}], "formation_energy_with_fermi_level_at_valence_band_top_eV": {"0": 0.45, "-1": 0.53}, "formation_energy_with_fermi_level_in_mid_gap_eV": -0.09, "growth_for_these_energies": {"favours_the_defect": "most", "chemical_potentials_from_elements_at_0_K_eV": {"Ta": -1.06, "W": 0.0}, "in_equilibrium_with": ["solid TaWTe₄ from Alexandria"]}, "unpaired_electrons": {"0": 1, "-1": 0}}, "structure": {"cell": {"a": 3.539, "c": 14.212}, "sites": [["W", "2c", "1/3", "2/3", 0.25], ["Te", "4f", "1/3", "2/3", 0.6234]], "relaxed_in": "r²SCAN+rVV10", "starting_structure": "a calculated one from the Materials Project"}, "ground_state": {"method": "r²SCAN+rVV10", "program": "our DFT code", "energy_above_hull_meV_per_atom": 30, "magnetic_order": "none"}, "notes_on_the_results": {"notes": ["Aligned by the mean electrostatic potential, HSE06's valence-band top lies 0.16 eV below r²SCAN+rVV10's, and its conduction-band bottom 0.11 eV above r²SCAN+rVV10's, whose gap is 0.97 eV with the supercell's settings. These values leave out spin–orbit coupling, which narrows the ground state's gap by 0.19 eV. Unless it is said below, a deep level stays put while those edges move, so its depth changes by that edge's shift.", "At a charge of 0 the hole has a wide orbital made of the band's own states, so that hole's energy is counted from the valence-band top, and moves with it from r²SCAN to HSE06.", "At a charge of 0, with one unpaired electron, it has 6 Te at 2.76 Å, where W had 6 Te at 2.72 Å. At a charge of −1, it has 6 Te at 2.76 Å, where W had 6 Te at 2.72 Å.", "With the Fermi level at the valence-band top, the formation energy is 0.58 eV at a charge of +1. By these runs that charge is never stable, and in a larger cell the defect may not keep it.", "With the Fermi level less than 0.71 eV below the conduction-band bottom its energy is below zero, so it would form until it had pushed the Fermi level back.", "The level (0/−1) is probably shallow, since nearly all of its depth is the correction for the cell's size. Each charge's spin was chosen at a k-point that splits degenerate levels, and in PBEsol unless another came close there, so a higher one may be the true one. Only the nearest neighbours are listed, so longer bonds may be left out.", "The remaining notes are on the crystal's structure and ground state.", "The crystal lies 30 meV per atom above another structure of this formula, one from the Materials Project in space group Pmn2_1."]}, "run_times": {"this_property": ["Our DFT code, r²SCAN single point, 2 runs (6 atoms): 4 s (98 k-points) and 4 s (363 k-points) on 4 vCPUs (AMD EPYC 9R45).", "Our DFT code, r²SCAN single point with band energies, 4 runs (6 atoms): from 4 s (98 k-points, bands at 24 k-points) to 9 s (128 k-points, bands at 4 k-points) on 4 vCPUs, summing to 25 s.", "Our DFT code, HSE06 single point with band energies (6 atoms, 128 k-points, bands at 2 k-points): 77 s on 16 vCPUs (Intel Xeon).", "Our DFT code, r²SCAN DFPT Γ-point phonons, permittivity and Born charges with their ground state (6 atoms, 243 k-points, further k-points of its own for the field's response): 71 s on 4 vCPUs (AMD EPYC 9R45).", "pydefect, finite-size charge corrections, 12 runs: 2 to 4 s each on 4 vCPUs (Intel Xeon), summing to 34 s.", "Its runs, timed or not, include those on the perfect crystal, and any on an element, but not those behind its hull of competing phases."]}}